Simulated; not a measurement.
{"formula": "Hf2ZrRh3", "space_group": "P-3m1", "property": "Bader charges", "method": {"name": "r²SCAN, with Bader's analysis of the density", "program": "our DFT code", "known_error": "In our tests on over 100 crystals, our DFT code's and VASP's mean charges of an element differed by 0.01 e in the median, and by about 0.3 e at most, in perchlorates, where our DFT code's match a calculation with all the electrons."}, "notes": ["Sites are numbered by element in the order of the structure's list, and are given only where an element's atoms differ by 0.05 e or more.", "A Bader charge is not an oxidation state: in a salt it's usually smaller, and in an alloy it also counts how the atoms share the space.", "Our own script averages the atoms' charges, and gives any maximum of the density on a bond between two like atoms of a non-metal or metalloid to those atoms.", "Electrons between the atoms, as in an electride, count as an atom's unless the density has a maximum there.", "The values leave out spin–orbit coupling."], "structure": {"cell": {"a": 4.565, "c": 5.809}, "sites": [["Hf", "2d", "1/3", "2/3", 0.3275], ["Zr", "1a", 0, 0, 0], ["Rh", "1b", 0, 0, 0.5], ["Rh", "2d", "1/3", "2/3", 0.7934]], "relaxed_in": "r²SCAN", "starting_structure": "a calculated one from the Alexandria database"}, "values": {"mean_charges_e": {"Hf": 1.62, "Zr": 1.55, "Rh": -1.59}, "charges_of_unlike_sites_e": {"Rh1": -1.41, "Rh2": -1.68}, "mean_basin_volumes_Å3": {"Hf": 13.3, "Zr": 14.0, "Rh": 21.4}}, "ground_state": {"method": "r²SCAN", "program": "our DFT code", "energy_above_hull_meV_per_atom": 79, "magnetic_order": "none"}, "run_times": {"this_property": ["Our DFT code, r²SCAN single point with Bader charges (6 atoms, 972 k-points): 37 s on 4 vCPUs (Intel Xeon)."]}}